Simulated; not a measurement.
{"formula": "WSeS", "space_group": "P-3m1", "property": "pair of antisites", "of": {"defect": "S and Se on each other's sites", "charge": 0}, "method": {"name": "r²SCAN+rVV10 supercell, relaxed in a fixed cell", "program": "our DFT code", "known_error": "It wasn't checked against measurement; in seven tests a larger cell changed it by up to 0.34 eV, and may change it by more where the two atoms aren't neighbours or leave their sites."}, "notes": ["Two nearby atoms of unlike elements, from among S and Se, were exchanged in a supercell of 72 atoms that repeats every 11.2 Å, and all atoms were relaxed in the fixed cell.", "Only the neutral defect was calculated, though in a crystal with a gap a charged one may cost less.", "The values leave out spin–orbit coupling."], "caution": "Some of these results are doubtful; see the notes after them.", "structure": {"cell": {"a": 3.234, "c": 12.83}, "sites": [["W", "2d", "1/3", "2/3", 0.2402], ["Se", "2d", "1/3", "2/3", 0.6274], ["S", "2d", "1/3", "2/3", 0.879]], "relaxed_in": "r²SCAN+rVV10", "starting_structure": "a calculated one from the Materials Project"}, "values": {"energy_to_exchange_two_nearby_atoms_eV": -0.1}, "ground_state": {"method": "r²SCAN+rVV10", "program": "our DFT code", "energy_above_hull_meV_per_atom": 11, "magnetic_order": "none"}, "notes_on_the_results": {"notes": ["The pair is S–Se (3.23 Å), whose exchange takes −0.10 eV. Since that is below zero, the crystal is lower with some atoms exchanged than in this order.", "The mean distance to the atoms that were nearest to each site goes from 2.41 to 2.54 Å with Se on S's site (3 W) and from 2.52 to 2.40 Å with S on Se's site (3 W).", "The crystal's gap in r²SCAN+rVV10 is 0.98 eV, and the swap leaves no level deep in it, and no free electrons or holes.", "A learned potential (PET-OMat) gave DFT its first guess, and found no other low minimum by pushing the atoms around this pair, leaving aside any in which it goes back. The relaxation kept any symmetry that the pair has, which may be all that stops its atoms from going back.", "The remaining notes are on the crystal's structure and ground state.", "Only estimates put some other structures of this formula higher, so one may still be lower. They rest on stored DFT results in VASP's r²SCAN+rVV10, shifted by a fit to the scale of our DFT code's r²SCAN+rVV10. Only the shift depends on structures that a learned potential relaxed.", "At its size, the gap in r²SCAN+rVV10 is typically 20 to 40% too narrow, by our tests, and can be under half the real one."]}, "run_times": {"this_property": ["The learned potential PET-OMat, relaxations of a supercell with an antisite pair (72 atoms, 1 defect position): 26 s on 16 vCPUs (AMD EPYC).", "Our DFT code, r²SCAN+rVV10 relaxation in a fixed cell, 2 runs (72 atoms, 2×2×2 k-mesh): 34 s (4 steps) and 43 s (5 steps) on 16 vCPUs (AMD EPYC).", "Our DFT code, r²SCAN+rVV10 single point, 3 runs (72 atoms): from 40 s (2×2×2 k-mesh, spin-polarised) to 75 s (48 k-points) on 16 vCPUs (AMD EPYC), summing to 2.7 min.", "Our DFT code, r²SCAN+rVV10 single point, 2 runs (6 atoms): 4 s (96 k-points) and 6 s (576 k-points) on 4 vCPUs (Intel Xeon 6975P-C).", "Together these used 72 vCPU-minutes.", "Its runs, timed or not, include those on the perfect crystal."]}}